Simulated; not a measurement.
{"formula": "Li2PtO3", "space_group": "C2/m", "property": "Seebeck coefficient against doping and temperature", "of": {"carriers": "holes"}, "method": {"name": "Boltzmann equation at a constant relaxation time, on HSE06's bands with spin–orbit coupling, as our own script fitted them to its levels and r²SCAN's", "program": "The DFT code and BoltzTraP2 26.3.1", "known_error": "In our only tests with gaps over 1 eV in r²SCAN, on three oxides and TiCoSb, whose gaps reach 2.2 eV, it fell short of all 14 measured coefficients, typically by a third."}, "notes": ["BoltzTraP2 interpolated the bands from 187 k-points that symmetry leaves distinct, and misses further points near the edges by about 1 meV.", "Each mass is that of one parabolic band with as many holes and the same conductivity or Seebeck coefficient.", "The values without an axis are for grains of all orientations side by side. In so low a symmetry the axes are the conductivity's principal ones, which are found anew at each doping and temperature.", "While one sign of carrier conducts, the coefficient depends on how the relaxation time changes with energy, and not on its length. The second set of values has scattering in proportion to the density of states, which in doped crystals missed measurements by more, nearly always falling short, and sometimes had the wrong sign.", "Doping only moves the Fermi level in the static crystal's bands, which is crude at 10²¹ per cm³. Phonon drag and polarons are left out, and whether the crystal can be so doped or so heated isn't calculated.", "The remaining notes are on the crystal's structure and ground state.", "In our tests on compounds of Rh, Ir, Pd, Pt or Au with oxygen or a halogen, the gap in r²SCAN was typically 30 to 50% narrower than HSE06's, which may itself be too wide."], "caution": "Some of these results are doubtful; see the notes after them.", "structure": {"cell": {"a": 5.195, "b": 8.986, "c": 5.071, "beta": 110}, "sites": [["Li", "2a", 0, 0, 0], ["Li", "2d", 0, 0.5, 0.5], ["Li", "4g", 0, 0.3372, 0], ["Pt", "4h", 0, 0.1667, 0.5], ["O", "4i", 0.2319, 0, 0.7357], ["O", "8j", 0.249, 0.1735, 0.2668]], "relaxed_in": "r²SCAN", "starting_structure": "a calculated one from the Open Quantum Materials Database"}, "values": {"net_doping_per_cm3": [1e+18, 1e+19, 1e+20, 1e+21], "seebeck_coefficient_microvolt_per_K": {"300 K": [793, 595, 397, 202], "600 K": [837, 638, 440, 240], "900 K": [856, 657, 459, 258]}, "seebeck_coefficient_with_scattering_by_density_of_states_microvolt_per_K": {"300 K": [731, 533, 338, 164], "600 K": [820, 622, 424, 229], "900 K": [852, 653, 455, 257]}, "seebeck_coefficient_by_axis_microvolt_per_K": {"best conducting": {"300 K": [791, 593, 395, 201], "600 K": [838, 640, 441, 242], "900 K": [857, 659, 460, 260]}, "second": {"300 K": [794, 595, 397, 201], "600 K": [832, 634, 435, 234], "900 K": [849, 650, 452, 251]}, "third": {"300 K": [804, 606, 408, 212], "600 K": [852, 654, 455, 256], "900 K": [877, 678, 480, 281]}}, "conductivity_over_relaxation_time_1e18_per_ohm_m_s": {"300 K": [0.007, 0.07, 0.69, 6.6], "600 K": [0.0051, 0.051, 0.51, 4.9], "900 K": [0.0039, 0.039, 0.38, 3.7]}, "conductivity_over_relaxation_time_by_axis_1e18_per_ohm_m_s": {"best conducting": {"300 K": [0.01, 0.1, 0.99, 9.4], "600 K": [0.0073, 0.073, 0.73, 7.0], "900 K": [0.0056, 0.056, 0.55, 5.3]}, "second": {"300 K": [0.0092, 0.092, 0.91, 8.7], "600 K": [0.0066, 0.066, 0.65, 6.3], "900 K": [0.0048, 0.048, 0.48, 4.6]}, "third": {"300 K": [0.0017, 0.017, 0.17, 1.7], "600 K": [0.0014, 0.014, 0.14, 1.3], "900 K": [0.0011, 0.011, 0.11, 1.1]}}, "fermi_level_below_the_valence_band_top_eV": {"300 K": [-0.17, -0.11, -0.05, 0.01], "600 K": [-0.4, -0.29, -0.17, -0.04], "900 K": [-0.65, -0.47, -0.29, -0.11]}, "conductivity_mass_in_electron_masses": {"300 K": [4.0, 4.0, 4.1, 4.3], "600 K": [5.5, 5.5, 5.6, 5.8], "900 K": [7.3, 7.3, 7.3, 7.7]}, "seebeck_mass_in_electron_masses": {"300 K": [10, 10, 10, 9.8], "600 K": [7.1, 7.1, 7.1, 6.7], "900 K": [5.5, 5.5, 5.5, 5.2]}, "highest_power_factor_over_relaxation_time_1e10_W_per_m_K2_s": {"300 K": 27, "600 K": 28, "900 K": 25}, "doping_at_that_power_factor_per_cm3": {"300 K": 1e+21, "600 K": 1e+21, "900 K": 1e+21}, "seebeck_coefficient_at_that_power_factor_microvolt_per_K": {"300 K": 202, "600 K": 240, "900 K": 258}, "gap_of_these_bands_eV": 3.72}, "ground_state": {"method": "r²SCAN", "program": "dft", "energy_above_hull_meV_per_atom": 0, "magnetic_order": "none"}, "notes_on_the_results": {"notes": ["The bands are r²SCAN's, corrected by a fit to HSE06's own levels at 61 k-points. Near the edges the fit misses a point that is left out of it by about 3 meV, on average.", "The bands have a gap of 3.72 eV, against a gap of 2.37 eV in r²SCAN with spin–orbit coupling.", "Within 0.3 eV of their top, the valence bands have maxima at the zone-boundary point k = (0, 1, 0) (one valley), at the zone-boundary point k = (0.5, 0.5, 0) (2 valleys, 0.02 eV lower), at a point near k = (0.6, 0, −0.21) (2 valleys, 0.24 eV lower) and at a point near k = (0.33, 0, 0.21) (2 valleys, 0.25 eV lower). Here k is in the reciprocal axes of the conventional cell. Valleys with a barrier of under 15 meV between them count as one.", "The highest power factor is sought among the dopings of 10¹⁷ to 10²¹ per cm³ that give the coefficient the carriers' own sign, and leave the Fermi level within 0.5 eV of the gap. At 300, 600 and 900 K it is still rising at one of those limits."]}, "run_times": {"this_property": ["r²SCAN+SOC single point with band energies, 4 runs (12 atoms, 100 k-points): from 8 s (bands at 15 k-points) to 22 s (bands at 116 k-points) on 16 vCPUs (AMD EPYC), summing to 50 s.", "Gaussian-process model of a hybrid's correction to the bands, 3 runs: 1 to 2 s each on 4 vCPUs (Intel Xeon), summing to 4 s.", "HSE06+SOC single point with band energies, 2 runs (12 atoms, 36 k-points, light settings): 36 s (bands at 20 k-points) and 37 s (bands at 26 k-points) on 16 vCPUs (AMD EPYC).", "BoltzTraP2, band interpolation and Boltzmann transport (12 atoms, 9 bands, 187 irreducible k-points): 8 s on 4 vCPUs (Intel Xeon).", "BoltzTraP2, band interpolation and search for valleys (12 atoms, 9 bands, 187 irreducible k-points): 2 s on 4 vCPUs (Intel Xeon).", "Together these used 34 vCPU-minutes."]}}